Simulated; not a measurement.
{"property": "capture of carriers at a defect's level", "host": "β-Ga₂O₃", "formula": "Ga2O3", "space_group": "C2/m", "defect": "C on a site of O next to Si on a site of Ga", "symbol": "C_O–Si_Ga", "level": "(+2/+1)", "lies_on": "site 1 of Ga's 2 kinds (4 O at a mean 1.84 Å in the crystal) and site 3 of O's 3 kinds (3 Ga at a mean 1.87 Å in the crystal)", "method": "Every value is calculated by DFT, and not measured, in our plane-wave PAW DFT code. Each is under its method's name: the screened hybrid HSE06; DD-r²SCAN, which is r²SCAN with a share of 1/ε∞ = 0.265 of unscreened exact exchange; the middle-range hybrid HISS; or plain r²SCAN, whose gap is too narrow. The cell has 170 sites, on r²SCAN's lattice, with one mean-value k-point and smooth cutoffs centred on 510 eV (HSE06 and HISS) and 540 eV (DD-r²SCAN and r²SCAN). Each charge's start came from a search of many sites, shapes and spins in r²SCAN and HSE06, on an earlier build. HSE06 relaxed those starts. To find two states that a downhill path joins, one charge's structure is then given the other charge and relaxed. Each method relaxed both states at those spins, and followed each along the line through the minima, with closed shells kept unpolarised. Lower electronic states were searched for at both minima's structures, and not at the other points. The points take a looser SCF tolerance than the default, which moved a test's energy by under 0.2 meV. Where the carrier leaves its orbital on the defect, the difference of the two curves is extended as a straight line. Levels have Kumagai and Oba's correction (Phys. Rev. B 89, 195205), and count from that method's own band edges. The ions beyond the cell are added, as a second vibration that a point charge displaces, to the relaxation energies, Huang–Rhys factors, light, barriers and cross-sections. Cross-sections follow Alkauskas, Yan and Van de Walle (Phys. Rev. B 90, 075202), on each method's anharmonic curves. All take HSE06's electron–phonon coupling with the bands within 26 meV of the edge, uncorrected for the cell's charge, and a point charge's Sommerfeld factor at HSE06's harmonic mean mass. That analysis is by our own code. There is no spin–orbit coupling, dispersion term, vibrational entropy or narrowing of the gap by vibrations.", "lab_check": {"result": "This kind missed most of the marks that were set before it was compared with measurements. Only its levels passed. The figures are HSE06's, mostly for Si, Ge and GaN, and no gate oxide or silicon nitride was checked.", "levels": "Passed in HSE06 and DD-r²SCAN, and missed in the other two. 55 of 57 were found, and missed by 0.13 eV on average (10% of the gap), and by up to 0.67. DD-r²SCAN's missed by 0.13, HISS's by 0.18 and r²SCAN's by 0.28. Differences within a host missed by 0.14 eV, which is 90% of their mean size, though those over 0.2 eV had the right sign in 93% of pairs. The only three in oxides (Ga₂O₃ and ZnO) were all about 0.4 eV too shallow (34 to 71% of their depth). HSE06's gaps of GaN and AlN are 8% too narrow, and the other hybrids' 5 to 16% too wide. Oxides' gaps may be further off.", "relaxation_energies": "Missed. 20 were too large by 0.17 eV on average (53% of the measured mean), as an offset and not a factor, and the other hybrids' were larger still. In GaN about 0.07 eV of that comes from how the measured ones are defined. Changes within a host were good to 28%, and those over 0.1 eV had the right sign in 96% of pairs. Ten phonon energies were 37% too low, largely as they leave out the ions beyond the cell.", "light": "Missed. All 16 energies were too low, by 0.45 eV on average (17%; DD-r²SCAN's missed by 12% and HISS's by 11%) and by up to 1.3 in ZnO, though changes over 0.2 eV within a host all had the right sign. Ten widths in GaN were within 11% on average, but their order was unreliable.", "cross_sections": "Missed badly. 30 of 44 got a value. The 16 that release under three times their relaxation energy were off by a median factor of 10, and by up to 10⁵. The other 14 were off by a median factor of about 6,000, and by up to 10¹⁰ or more, nearly all too low, as were all 7 at attractive centres.", "barriers": "Missed. The cross-sections' own had a value for only 11, which missed by 0.02 eV on average, or as much as their size. Of the 16 classical barriers on the curves, 8 were under 0.1 eV, and the rest were 0.12 to 2.3 eV. So a high barrier or a small cross-section here doesn't show that the real capture is slow."}, "known_error": "A random sample, of 69 levels of 25 defects, was repeated in HSE06 in a cell about twice as large, at one k-point. In gaps over 2 eV the levels moved by 0.3% of the gap on average, the relaxation energies by 1.5% of their mean and the barriers by 5% of theirs. In narrower gaps those were 1.3%, 7% and 27%, the last mostly in a few cases. Cross-sections typically moved under twofold, but at worst by over 10⁵ (in Ge). By the later, fuller set of those repeats, about one in nine distances between the minima, and one in seven Huang–Rhys factors, moved by 10% or more. Searching 26 crossings in all coordinates changed their barriers by about 20% of their mean, and lowered 5 by over 0.1 eV. In a small cell, VASP's HSE06 repeated 172 sums of the two relaxation energies to 0.3% of their mean in the wider gaps, and to 0.5% in the narrower. In one more it ended in another electronic state, and was 55% higher. A barrier that rests on an extended curve is rough. Searching 61 defects again, with three times the random moves, found a lower state at 7 of their 183 stable charges (4%).", "definitions": "Q is the mass-weighted distance along the straight line from the higher charge's minimum (x = 0) to the lower's (x = 1). A charge's relaxation energy is its energy at the other's structure above its own minimum. Its phonon energy is from the cell's curvature along Q about that minimum, and its Huang–Rhys factor counts the phonons in its relaxation. A barrier on the curves is the least classical energy at which the two states meet, with the carrier at its band's edge. Tunnelling or a crossing off the line can make a real activation energy far lower, and a repulsive centre's field adds to it. Marcus's is (released − λ)²/4λ, for the mean relaxation energy λ, where the two are within twofold. A capture is inverted if it releases more than the final charge's relaxation energy. Light's energies are vertical ones, between the level and that band's edge. They're given where they lie in the gap and both charges keep the carrier on the defect, and don't show that it glows. A width is at half height, for a Gaussian. It takes one vibration along the line for all those in the cell, and so is narrower than they would give wherever soft and stiff ones both take part. A cross-section is for direct capture by many phonons alone, into one final structure, and is the coefficient over √(3kT/m), with the density-of-states mass. It leaves out capture through excited or hydrogen-like states, other vibrations, Auger capture and light, so a real one can be far larger. The carrier is taken to be in its band, though many oxides trap holes by themselves. A host's atom between the sites, with an empty site beside it, has sometimes just swung aside by about 1 Å, with its bonds whole. A small v is a vacancy.", "notes_with_values_in_HSE06_unless_they_name_another_method": ["In this host HSE06 traps a hole with no defect, about 0.24 eV from its band's edge. So a defect binds one only by as much as its level is deeper than that.", "Some of these results are doubtful; see the notes after them."], "band_gap_eV": {"HSE06": 4.21, "DD-r²SCAN": 5.54, "HISS": 5.39, "r²SCAN": 3.02}, "level_above_valence_band_eV": {"HSE06": 1.44, "DD-r²SCAN": 2.23, "HISS": 2.11, "r²SCAN": 0.64}, "distance_between_the_minima_u½Å": {"HSE06": 2.5, "DD-r²SCAN": 2.65, "HISS": 2.78, "r²SCAN": 2.33}, "longest_move_of_an_atom_Å": {"HSE06": 0.18, "DD-r²SCAN": 0.2, "HISS": 0.2, "r²SCAN": 0.18}, "part_of_each_relaxation_energy_from_ions_beyond_the_cell_eV": 0.3, "states": [{"charge": 2, "net_spin_μB": 1, "structure_in_HSE06": "One C lies 0.71 Å from a 3-fold site of O, with 1 O at 1.44 Å, 1 Si at 1.89 Å and 2 Ga at 1.99 to 2.33 Å. One Si lies on a 4-fold site of Ga, with 3 O at 1.64 to 1.66 Å and 1 C at 1.89 Å. Those two atoms are 1.89 Å apart.", "relaxation_is_a_rough_one_from_an_extended_curve_in": "r²SCAN", "relaxation_energy_eV": {"HSE06": 1.25, "DD-r²SCAN": 1.4, "HISS": 1.46, "r²SCAN": 1.1}, "phonon_energy_meV": {"HSE06": 36, "DD-r²SCAN": 37, "HISS": 36, "r²SCAN": 37}, "Huang_Rhys_factor": {"HSE06": 30.0, "DD-r²SCAN": 34.0, "HISS": 36.0, "r²SCAN": 26.0}}, {"charge": 1, "net_spin_μB": 0, "structure_in_HSE06": "One C lies 0.58 Å from a 3-fold site of O, with 1 O at 1.58 Å, 1 Si at 1.85 Å and 2 Ga at 1.96 to 2.01 Å. One Si lies on a 4-fold site of Ga, with 3 O at 1.65 to 1.67 Å and 1 C at 1.85 Å. Those two atoms are 1.85 Å apart.", "relaxation_energy_eV": {"HSE06": 1.53, "DD-r²SCAN": 1.68, "HISS": 1.75, "r²SCAN": 1.4}, "phonon_energy_meV": {"HSE06": 43, "DD-r²SCAN": 44, "HISS": 43, "r²SCAN": 43}, "Huang_Rhys_factor": {"HSE06": 32.0, "DD-r²SCAN": 35.0, "HISS": 37.0, "r²SCAN": 29.0}}], "electron_capture": {"reaction": "C_O–Si_Ga(+2) + e⁻ → C_O–Si_Ga(+1)", "centre": "attractive", "energy_released_eV": {"HSE06": 2.77, "DD-r²SCAN": 3.31, "HISS": 3.28, "r²SCAN": 2.38}, "Marcus's_barrier_eV": {"HSE06": 0.34, "DD-r²SCAN": 0.51, "HISS": 0.43, "r²SCAN": 0.26}, "emitted_light_eV": {"HSE06": 1.24, "DD-r²SCAN": 1.63, "HISS": 1.52, "r²SCAN": 0.98}, "its_width_at_0_K_eV": {"HSE06": 0.64, "DD-r²SCAN": 0.66, "HISS": 0.66, "r²SCAN": 0.63}, "absorbed_light_that_frees_the_carrier_eV": {"HSE06": 4.02, "DD-r²SCAN": 4.71, "HISS": 4.74}, "doubts_on_the_cross_section": "With the coupling at C_O–Si_Ga(+2) instead, HSE06 gives 5.6e-17 cm². An attractive centre often captures much faster through its hydrogen-like states.", "direct_multiphonon_cross_section_at_300_K_cm²": {"HSE06": 2.2e-20, "DD-r²SCAN": 6e-22, "HISS": 2.4e-21, "r²SCAN": 1.5e-19}, "its_range_among_the_hybrids_in_decades": 1.6, "in_HSE06": {"coupling_eV_per_u½Å": 0.0003, "coupling_taken_at": "C_O–Si_Ga(+1)", "Sommerfeld_factor_at_300_K": 15.0, "coefficient_at_300_K_cm³_per_s": 4.9e-13, "cross_section_cm²": {"150 K": 9.4e-21, "450 K": 5.4e-20}, "its_activation_energy_near_300_K_eV": 0.05}}, "hole_capture": {"reaction": "C_O–Si_Ga(+1) + h⁺ → C_O–Si_Ga(+2)", "centre": "repulsive", "energy_released_eV": {"HSE06": 1.44, "DD-r²SCAN": 2.23, "HISS": 2.11, "r²SCAN": 0.64}, "barrier_rests_on_an_extended_curve_in": "r²SCAN", "barrier_on_the_curves_eV": {"HSE06": 0.01, "r²SCAN": 0.06}, "Marcus's_barrier_eV": {"HSE06": 0.0, "DD-r²SCAN": 0.08, "HISS": 0.04, "r²SCAN": 0.07}, "emitted_light_eV": {"HSE06": 0.19, "DD-r²SCAN": 0.84, "HISS": 0.65}, "its_width_at_0_K_eV": {"DD-r²SCAN": 0.56}, "absorbed_light_that_frees_the_carrier_eV": {"HSE06": 2.97, "DD-r²SCAN": 3.92, "HISS": 3.87, "r²SCAN": 2.04}, "doubts_on_the_cross_section": "A point charge overstates the repulsion of so heavy or weakly screened a carrier.", "direct_multiphonon_cross_section_at_300_K_cm²": {"HSE06": 1.1e-19, "DD-r²SCAN": 2.1e-21, "HISS": 1.2e-20, "r²SCAN": 1.6e-20}, "its_range_among_the_hybrids_in_decades": 1.7, "in_HSE06": {"coupling_eV_per_u½Å": 0.019, "coupling_taken_at": "C_O–Si_Ga(+2)", "Sommerfeld_factor_at_300_K": 1.4e-05, "coefficient_at_300_K_cm³_per_s": 6.7e-13, "cross_section_cm²": {"150 K": 3.8e-21, "450 K": 5.1e-19}, "its_activation_energy_near_300_K_eV": 0.11}}, "agreement_between_methods": {"the_level_lies": {"in the gap's lower half": "HSE06, DD-r²SCAN, HISS and r²SCAN"}, "the_lower_barrier_on_the_curves_is": {"the hole's": "HSE06, DD-r²SCAN, HISS and r²SCAN"}, "the_electron's_capture_is": {"inverted": "HSE06, DD-r²SCAN, HISS and r²SCAN"}, "the_hole's_capture_is": {"inverted": "HSE06, DD-r²SCAN and HISS", "not inverted": "r²SCAN"}, "range_of_λ_among_the_hybrids_as_percent_of_its_mean": 14}, "atoms_in_HSE06": {"orbital_that_takes_the_carrier": "By Löwdin's projections at x = 0.5 and one k-point, which can make like atoms differ, it has 51% on C1 (mostly p), 8% on Ga2 (mostly p) and 6% on O5 (mostly p), and 1% on the half of the atoms that is furthest from the defect.", "bonds_and_near_distances_that_change_most_Å_from_+2_to_+1": ["Ga2–C1 2.326 → 2.011", "O1–C1 1.445 → 1.583", "Ga2–O6 2.067 → 2.179", "Ga2–O5 2.104 → 2.209", "Ga3–O1 2.282 → 2.178", "Ga2–O8 1.916 → 1.995"], "columns": "atom | place at x = 0, in Å from the defect's middle | move to x = 1, in Å | moments at x = 0 and 1, in μB | Bader charges likewise", "nearest_atoms": ["C1 | 0.39 0.75 0.42 | 0.14 0.01 -0.11 | 0.50 0.00 | -0.69 -1.16", "Si1 | -0.39 -0.75 -0.42 | 0.03 0.06 -0.01 | 0.04 0.00 | 3.20 3.19", "O1 | 0.22 0.81 1.85 | -0.01 0.02 0.01 | 0.08 0.00 | -1.23 -1.19", "O2 | -0.70 -0.60 -2.02 | -0.01 -0.01 -0.02 | 0.00 0.00 | -1.54 -1.54", "O3 | 0.51 -2.11 -0.24 | 0.00 0.03 -0.01 | 0.00 0.00 | -1.52 -1.52", "O4 | -1.70 -0.77 0.60 | 0.02 0.02 0.00 | 0.02 0.00 | -1.52 -1.53", "Ga1 | -0.33 2.39 -0.47 | -0.01 -0.05 -0.01 | 0.04 0.00 | 1.83 1.79", "Ga2 | 2.69 0.88 0.09 | -0.16 -0.02 -0.02 | 0.09 0.00 | 1.97 1.89", "O5 | 2.44 -0.68 1.48 | 0.02 -0.11 0.06 | 0.04 0.00 | -1.32 -1.34", "O6 | 2.43 2.38 1.49 | 0.01 0.09 0.04 | 0.03 0.00 | -1.33 -1.34", "Ga3 | -2.04 0.93 2.15 | 0.09 -0.02 -0.05 | 0.01 0.00 | 2.02 2.02", "O7 | 2.78 -0.64 -1.07 | 0.10 -0.04 -0.01 | 0.03 0.00 | -1.32 -1.34", "O8 | 4.49 0.85 0.75 | -0.09 0.00 0.01 | 0.00 0.00 | -1.35 -1.34"]}, "curves_in_HSE06": {"columns": "x | Q in u½Å | the cell's energy in eV above its own minimum, of C_O–Si_Ga(+2) | of C_O–Si_Ga(+1). Brackets mark a point that the curve leaves out, as one charge's electrons are changing their state there or before it, and a dash one that wasn't obtained.", "points": ["-1.57 | -3.93 | 2.602 | –", "-1.16 | -2.90 | 1.405 | (4.783)", "-0.77 | -1.92 | 0.606 | 3.521", "-0.38 | -0.95 | 0.145 | 2.248", "0.00 | 0.00 | 0.000 | 1.230", "0.25 | 0.63 | 0.062 | 0.711", "0.50 | 1.25 | 0.243 | 0.326", "0.75 | 1.88 | 0.541 | 0.084", "1.00 | 2.50 | 0.951 | 0.000", "1.32 | 3.31 | 1.646 | 0.157", "1.63 | 4.07 | (2.386) | 0.624", "1.92 | 4.80 | – | 1.431", "2.20 | 5.51 | – | 2.640"]}, "host_crystal": {"primitive_cell_Å": ["0.0000 3.0398 0.0000", "-1.3888 0.0000 5.6410", "6.1283 -1.5199 0.0022"], "supercell_matrix": [[-2, -2, -1], [-4, 1, 0], [1, -1, -2]], "nearest_image_Å": 12.6, "means_over_directions_in_r²SCAN": {"optical_permittivity": 3.78, "static_permittivity": 11.0, "mean_longitudinal_optical_phonon_meV": 80}, "masses_of_one_band_and_valley_in_HSE06": {"electron": {"density_of_states": 0.27, "harmonic_mean": 0.27}, "hole": {"density_of_states": 3.7, "harmonic_mean": 3.6}}}, "notes_on_the_results": {"notes_with_values_in_HSE06_unless_they_name_another_method": ["This C_O–Si_Ga(+2) lies 0.13 eV above the lowest that was found at that charge, which lies on site 1 of Ga's 2 kinds (4 O at a mean 1.84 Å in the crystal) and site 1 of O's 3 kinds (3 Ga at a mean 1.91 Å in the crystal). The level between the two charges' lowest states, which needs a change of site, is at 1.57 eV from the valence band's edge.", "C_O–Si_Ga(+2) is never the lowest charge (a negative U), by at least 0.56 eV: +5 and +1 are equal at 2.13 eV from the valence band's edge, though their lowest states and its own aren't all on one kind of site.", "In the search for starts this pair at +2 and +1 lay above its separated parts at every Fermi level, so there it isn't bound, and would last only while they can't move."]}, "run_times": ["HSE06 relaxation and search for lower electronic states in our DFT code, 4 runs (170 atoms): 24 to 30 s each on one H100.", "HSE06 in our DFT code: both charges' relaxations, the points of both curves, and the searches for lower electronic states (170 atoms): 199 s on one H100.", "HSE06 relaxation of the perfect supercell, and band edges in the primitive cell, in our DFT code (170 atoms): 19 s on one H200.", "HSE06 electron–phonon couplings with the band edges in our DFT code (170 atoms): 156 s on one H100.", "DD-r²SCAN in our DFT code: both charges' relaxations, the points of both curves, and the searches for lower electronic states (170 atoms): 256 s on one H100.", "DD-r²SCAN relaxation of the perfect supercell, and band edges in the primitive cell, in our DFT code (170 atoms): 17 s on one H200.", "HISS in our DFT code: both charges' relaxations, the points of both curves, and the searches for lower electronic states (170 atoms): 269 s on one H100.", "HISS relaxation of the perfect supercell, and band edges in the primitive cell, in our DFT code (170 atoms): 51 s on one H200.", "r²SCAN in our DFT code: both charges' relaxations, the points of both curves, and the searches for lower electronic states (170 atoms): 1,016 s on 32 vCPUs (AMD EPYC 9755).", "r²SCAN relaxation of the perfect supercell, and band edges in the primitive cell, in our DFT code (170 atoms): 20 s on 32 vCPUs (AMD EPYC)."]}